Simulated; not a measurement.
{"formula": "ScMgRh2", "space_group": "P4/mmm", "property": "plasma frequency and Fermi velocity", "method": {"name": "r²SCAN", "program": "The DFT code and BoltzTraP2 26.3.1", "known_error": "In our tests on 28 metals, its plasma frequencies missed the measured ones by 13% in the median and were mostly too high, most of all in the magnets Fe and FeSn, at 1.7 and 2.6 times the measured."}, "notes": ["BoltzTraP2 interpolated the bands from 288 irreducible k-points. The sums over the Fermi surface are at 300 K, without spin–orbit coupling. The plasma frequency is Drude's, unscreened. All electrons are taken to have one mean free path λ, which isn't calculated. Correlations that make electrons heavier are left out."], "values": {"plasma_frequency_eV": 5.59, "rms_fermi_velocity_1e5_m_per_s": 7.17, "resistivity_times_mean_free_path_1e-16_ohm_m2": 11.7, "lowest_plasma_frequency_eV": 5.39, "highest_plasma_frequency_eV": 5.97, "resistivity_times_mean_free_path_along_best_axis_1e-16_ohm_m2": 10.4, "resistivity_times_mean_free_path_along_worst_axis_1e-16_ohm_m2": 12.5}, "structure": {"cell": {"a": 3.163, "c": 6.239}, "sites": [["Sc", "1a", 0, 0, 0], ["Mg", "1b", 0, 0, 0.5], ["Rh", "2h", 0.5, 0.5, 0.2521]], "relaxed_in": "r²SCAN", "starting_structure": "a calculated one from the Open Quantum Materials Database"}, "ground_state": {"method": "r²SCAN", "program": "dft", "energy_above_hull_meV_per_atom": 1, "magnetic_order": "none"}, "notes_on_the_results": {"notes": ["The plasma frequency is 5.39 eV in the ab plane and 5.97 along c, with a root mean square of 5.59. On their own k-mesh, these sums have 0.36 states per eV and atom at the Fermi level.", "The resistivity times λ is 12.5 × 10⁻¹⁶ Ω m² in the ab plane and 10.4 along c, with a harmonic mean of 11.7."]}, "run_times": {"this_property": ["r²SCAN single point with band energies, 3 runs (4 atoms, 810 k-points): from 7 s (bands at 320 k-points) to 10 s (bands at 288 k-points) on 4 vCPUs (AMD EPYC), summing to 25 s.", "BoltzTraP2, band interpolation and Boltzmann transport, 2 runs (4 atoms, 5 bands): 15 s (288 irreducible k-points) and 18 s (126 irreducible k-points) on 4 vCPUs (Intel Xeon).", "Together these used 3.9 vCPU-minutes."]}}